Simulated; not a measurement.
{"formula": "Sc2SiS", "space_group": "R-3m", "property": "band gap", "method": {"name": "HSE06, without phonons or spin–orbit coupling", "program": "dft", "known_error": "In our tests HSE06 closed several narrow gaps, of up to 0.3 eV, and an optical one of 0.75 eV. A zero can also be false where the real crystal has a lower symmetry."}, "notes": ["The calculation keeps the crystal's symmetry, so it could miss a gap that needs orbitals or charges to order, or atoms to pair."], "structure": {"cell": {"a": 3.747, "c": 18.954}, "sites": [["Sc", "6c", 0, 0, 0.2502], ["Si", "3a", 0, 0, 0], ["S", "3b", 0, 0, 0.5]], "relaxed_in": "r²SCAN", "starting_structure": "a guess, made by putting other elements into a known structure and scaling its cell"}, "values": {"band_gap_eV": 0.0}, "ground_state": {"method": "r²SCAN", "program": "dft", "energy_above_hull_meV_per_atom": 81, "band_gap_eV": 0.0, "magnetic_order": "none"}, "notes_on_the_results": {"notes": ["The remaining notes are on the crystal's structure and ground state.", "Another structure of this formula, one from Alexandria in space group Cmcm, lies 80 meV per atom below the crystal."]}, "run_times": {"this_property": ["HSE06 single point with band energies (4 atoms, 196 k-points, bands at 4 k-points): 30 s on 16 vCPUs (AMD EPYC)."]}}